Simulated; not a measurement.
{"formula": "Au4In", "space_group": "C2/m", "property": "Mössbauer parameters", "of": {"nucleus": "197Au"}, "method": {"name": "r²SCAN", "program": "dft", "known_error": "Those of linear gold(I) were 11 to 38% too small, and those of square-planar gold(III) up to 1.9 mm/s off, most of all where the measured one is near zero."}, "notes": ["Spin–orbit coupling is left out, which can move the gradients at and beside Au and In. In our tests it moved some heavy elements' by next to nothing, and Bi's in Bi₂Se₃ by over half.", "The remaining notes are on the crystal's structure and ground state.", "The crystal's structure is within 0.1 Å of space group I4/m."], "structure": {"cell": {"a": 9.349, "b": 4.163, "c": 6.594, "beta": 134.84}, "sites": [["Au", "4i", 0.1979, 0, 0.802], ["Au", "4i", 0.396, 0, 0.594], ["In", "2a", 0, 0, 0]], "relaxed_in": "r²SCAN", "starting_structure": "a calculated one from the Alexandria database"}, "values": {"sites": {"Au1": {"isomer_shift_mm_per_s": null, "quadrupole_splitting_mm_per_s": 0.61, "Vzz_1e21_V_per_m2": 5.34, "asymmetry": 0.7, "Vzz_axis": "at 79° to its shortest bond (to Au)"}, "Au2": {"isomer_shift_mm_per_s": null, "quadrupole_splitting_mm_per_s": 0.65, "Vzz_1e21_V_per_m2": 5.64, "asymmetry": 0.75, "Vzz_axis": "at 76° to its shortest bond (to Au)"}}}, "ground_state": {"method": "r²SCAN", "program": "dft", "energy_above_hull_meV_per_atom": 2, "magnetic_order": "none"}, "notes_on_the_results": {"notes": ["The parameters are for atoms at rest. Velocities are for the γ ray of 77.3 keV. The splitting has the sign of eQVzz, for the ground level's tabulated quadrupole moment Q of +547 mb (Stone, IAEA, INDC(NDS)-0833, 2021). A site's number counts its element's sites in the structure's order.", "At Au1 the isomer shift comes out as −0.09 mm/s.", "At Au2 the isomer shift comes out as −0.08 mm/s.", "By Löwdin's projections in the DFT code, Au1's d orbitals hold 9.74 electrons, and dxy + dx²−y² − (dxz + dyz)/2 − dz² is +0.02, with z along the axis of Vzz; Au2's d orbitals hold 9.74 electrons, and dxy + dx²−y² − (dxz + dyz)/2 − dz² is +0.02, with z along the axis of Vzz. These counts move charge from anions to cations, so they compare only between sites with like neighbours, and to about 0.03 electron. A positive imbalance makes Vzz more positive, but uneven p orbitals, which aren't counted, often outweigh it.", "The isomer shift is against a source in Pt, from the density at the nucleus by a straight line that is fitted to the measured shifts of 12 sites. It misses those by nearly a fifth of their range, so the shift isn't given as a value.", "The remaining notes are on the crystal's structure and ground state.", "The crystal's relaxation began in space group P-1 with 5 atoms in the primitive cell, and ended within 0.03 Å of the higher symmetry of space group C2/m."]}, "run_times": {"this_property": ["r²SCAN single point with electric field gradients (5 atoms, 5,120 k-points): 48 s on 16 vCPUs (Intel Xeon).", "r²SCAN single point with electric field gradients on a coarser k-mesh as a check (5 atoms, 2,535 k-points): 45 s on 16 vCPUs (Intel Xeon).", "r²SCAN single point (5 atoms, 1,080 k-points): 15 s on 16 vCPUs (AMD EPYC).", "Together these used 29 vCPU-minutes."]}}